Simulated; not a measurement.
{"formula": "NaBaIrH6", "space_group": "F-43m", "property": "dielectric response", "method": {"name": "r²SCAN perturbation theory, at 0 K", "program": "dft", "known_error": "In our tests against measurements, in r²SCAN, electronic permittivities under 5, in transition metals' compounds, were typically 10% off (4 crystals), and static ones under 20 were 4% off (85, mostly measured at room temperature)."}, "notes": ["The indices and the reflectance, at normal incidence, hold well below the gap and above the vibrations, and the polarisability is by Clausius and Mossotti's relation.", "Tensors have x along a and y in the plane of a and b, and a Born tensor is that of the atom at its site's listed position, with a row for each direction of the field.", "The listed frequencies are harmonic, at Γ and transverse, with each degenerate set given once. Stability away from Γ wasn't calculated.", "The static permittivity is for a cell that keeps its shape, so it leaves out any part from a piezoelectric strain.", "The values leave out spin–orbit coupling.", "The remaining notes are on the crystal's structure and ground state.", "The gap in r²SCAN is typically 20 to 30% too narrow, by our tests.", "With spin–orbit coupling a gap in r²SCAN is usually too narrow, so it needn't be nearer the real one than the gap without."], "values": {"static_permittivity": 9.29, "electronic_permittivity": 3.47, "ionic_permittivity": 5.81, "refractive_index": 1.86, "principal_refractive_indices": [1.864, 1.864, 1.864], "birefringence": 0.0, "reflectance_below_the_gap": 0.091, "electronic_polarisability_Å3_per_formula_unit": 12.7, "static_permittivity_tensor": [[9.29, 0, 0], [0, 9.29, 0], [0, 0, 9.29]], "electronic_permittivity_tensor": [[3.47, 0, 0], [0, 3.47, 0], [0, 0, 3.47]], "born_charges_e": [{"site": "Na", "mean": 1.09}, {"site": "Ba", "mean": 2.32}, {"site": "Ir", "mean": -1.63}, {"site": "H", "mean": -0.3, "tensor": [[-0.99, 0, 0], [0, 0.05, 0.11], [0, 0.11, 0.05]]}], "infrared_active_frequencies_cm-1": [102, 124, 755, 939, 1667], "permittivity_that_each_adds": [5.01, 0.46, 0.05, 0.0, 0.28], "other_optical_frequencies_cm-1": [389, 873, 2021, 2038], "highest_polar_longitudinal_frequency_cm-1": 1734}, "structure": {"cell": {"a": 7.789}, "sites": [["Na", "4a", 0, 0, 0], ["Ba", "4b", 0.5, 0.5, 0.5], ["Ir", "4c", 0.25, 0.25, 0.25], ["H", "24g", 0.0351, 0.25, 0.25]], "relaxed_in": "r²SCAN", "starting_structure": "a calculated one from the Materials Project"}, "ground_state": {"method": "r²SCAN", "program": "dft", "energy_above_hull_meV_per_atom": 0, "magnetic_order": "none"}, "notes_on_the_results": {"notes": ["Of the 5.81 that the ions add to the mean permittivity, 5.01 comes from the vibration at 102 cm⁻¹ (kinetic energy 68% Na and 25% Ir). The polar vibrations' mean frequency, weighted by what each adds and taken over inverse squares, is 106 cm⁻¹.", "The lowest optical vibration's kinetic energy is 68% Na and 25% Ir, and the highest one's 100% H."]}, "run_times": {"this_property": ["r²SCAN DFPT Γ-point phonons, permittivity and Born charges with their ground state (9 atoms, 4×4×4 k-mesh, further k-points of its own for the field's response): 16 s on 4 vCPUs (AMD EPYC)."]}}